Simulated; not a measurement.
{"formula": "NbVFe", "space_group": "Amm2", "property": "plasma frequency and Fermi velocity", "method": {"name": "r²SCAN", "program": "The DFT code and BoltzTraP2 26.3.1", "known_error": "In our tests on 28 metals, its plasma frequencies missed the measured ones by 13% in the median and were mostly too high, most of all in the magnets Fe and FeSn, at 1.7 and 2.6 times the measured."}, "notes": ["BoltzTraP2 interpolated the bands from 732 irreducible k-points. The sums over the Fermi surface are at 300 K, without spin–orbit coupling. The plasma frequency is Drude's, unscreened. All electrons are taken to have one mean free path λ, which isn't calculated. Correlations that make electrons heavier are left out.", "These are the figures of the magnetic order that is given, and can change much with that order.", "The remaining notes are on the crystal's structure and ground state.", "r²SCAN puts the magnetic metals Cr, Fe and Co too low in energy beside many of their compounds, so one that has been made can seem unstable, most of all where that element is among its competing phases.", "r²SCAN can give a metal moments that are too large, or that the real one lacks, and can choose the wrong order."], "values": {"plasma_frequency_eV": 1.49, "rms_fermi_velocity_1e5_m_per_s": 1.44, "resistivity_times_mean_free_path_1e-16_ohm_m2": 35.0, "lowest_plasma_frequency_eV": 1.45, "highest_plasma_frequency_eV": 1.52, "resistivity_times_mean_free_path_along_best_axis_1e-16_ohm_m2": 32.4, "resistivity_times_mean_free_path_along_worst_axis_1e-16_ohm_m2": 37.0}, "structure": {"cell": {"a": 8.091, "b": 4.969, "c": 8.565}, "sites": [["Nb", "4c", 0.1924, 0, 0], ["Nb", "4c", 0.3112, 0, 0.3326], ["V", "2a", 0, 0, 0.4945], ["V", "2b", 0.5, 0, 0.8274], ["V", "4d", 0, 0.2486, 0.2482], ["Fe", "4c", 0.253, 0, 0.6615], ["Fe", "4e", 0.5, 0.2455, 0.0753]], "relaxed_in": "r²SCAN", "starting_structure": "a guess, made by putting other elements into another crystal's structure, and relaxing or resizing it with learned potentials"}, "ground_state": {"method": "r²SCAN", "program": "dft", "energy_above_hull_meV_per_atom": 6, "magnetic_order": "antiferromagnetic"}, "notes_on_the_results": {"notes": ["The plasma frequency is 1.52 eV along b, 1.50 along a and 1.45 along c, with a root mean square of 1.49. On their own k-mesh, these sums have 0.59 states per eV and atom at the Fermi level.", "The resistivity times λ is 32.4 × 10⁻¹⁶ Ω m² along b, 35.9 along a and 37.0 along c, with a harmonic mean of 35.0."]}, "run_times": {"this_property": ["r²SCAN single point with band energies, 13 runs (24 atoms, 240 k-points, spin-polarised): from 86 s (bands at 62 k-points) to 6.5 min (bands at 244 k-points) on 16 vCPUs, summing to 44 min.", "BoltzTraP2, band interpolation and Boltzmann transport, 4 runs (24 atoms, 30 bands): from 7 s (62 irreducible k-points) to 15 s (732 irreducible k-points) on 4 vCPUs, summing to 37 s.", "Together these used 12 vCPU-hours."]}}